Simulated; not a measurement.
{"formula": "BaSr2CrF8", "space_group": "P-1", "property": "band gap", "method": {"name": "HSE06, without phonons or spin–orbit coupling", "program": "dft", "known_error": "In our tests on 44 magnetic insulators of 3d metals, HSE06 missed the measured gap, mostly an edge of absorption, by 0.7 eV on average, and was usually too wide."}, "notes": ["The least direct gap is taken within one spin.", "Excitations within a partly filled d shell can absorb light far below this gap.", "Coordinates of k are in the reciprocal axes of the conventional cell.", "The remaining notes are on the crystal's structure and ground state.", "r²SCAN+U can choose the wrong magnetic order, or give one to a crystal that really has none."], "caution": "The crystal's structure or ground state is in some doubt; see the notes after the results.", "structure": {"cell": {"a": 4.206, "b": 5.791, "c": 8.183, "alpha": 84.85, "beta": 88.72, "gamma": 84.75}, "sites": [["Ba", "1a", 0, 0, 0], ["Sr", "2i", 0.4934, 0.4789, 0.2617], ["Cr", "1b", 0, 0, 0.5], ["F", "2i", 0.0323, 0.3171, 0.7547], ["F", "2i", 0.0517, 0.1885, 0.2885], ["F", "2i", 0.3889, 0.7734, 0.478], ["F", "2i", 0.4842, 0.2676, 0.0128]], "relaxed_in": "r²SCAN+U (U = 1 eV on Cr)", "starting_structure": "a calculated one from the Alexandria database"}, "values": {"band_gap_eV": 4.72, "gap_type": "between opposite spins", "valence_top_at": "zone-boundary point k = (0, 0.5, 0.5)", "conduction_bottom_at": "Γ", "least_direct_gap_eV": 4.92, "least_direct_gap_at": "Γ", "sizes_of_the_largest_moments_within_atomic_spheres_μB": {"Cr": 3.11}}, "ground_state": {"method": "r²SCAN+U", "program": "dft", "energy_above_hull_meV_per_atom": 80, "band_gap_eV": 3.22, "magnetic_order": "ferromagnetic", "kind_of_order_is_decided_in_this_method": false}, "notes_on_the_results": {"notes": ["The valence top is in the majority spin, and the conduction bottom in the other.", "The remaining notes are on the crystal's structure and ground state.", "The lowest calculated mixture of competing phases rests on the fitted energy of Cr, with which that metal's compounds are usually off by 0.1 eV for each of its atoms, and seldom by over 0.3. Alloys and other metal-rich compounds of Cr are left out in r²SCAN+U, and one of them might lower the mixture.", "The magnetic order is undecided, since the lowest states are too close to rank with confidence."]}, "run_times": {"this_property": ["HSE06 single point with band energies (12 atoms, 30 k-points, bands at 7 k-points, spin-polarised): 27 s on 16 vCPUs (AMD EPYC)."]}}